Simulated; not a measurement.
{"formula": "La6RuIr2Au", "space_group": "R3", "property": "Bader charges", "method": {"name": "r²SCAN, with Bader's analysis of the density", "program": "our DFT code", "known_error": "In our tests on over 100 crystals, our DFT code's and VASP's mean charges of an element differed by 0.01 e in the median, and by about 0.3 e at most, in perchlorates, where our DFT code's match a calculation with all the electrons."}, "notes": ["Sites are numbered by element in the order of the structure's list, and are given only where an element's atoms differ by 0.05 e or more.", "A Bader charge is not an oxidation state: in a salt it's usually smaller, and in an alloy it also counts how the atoms share the space.", "Our own script averages the atoms' charges, and gives any maximum of the density on a bond between two like atoms of a non-metal or metalloid to those atoms.", "Electrons between the atoms, as in an electride, count as an atom's unless the density has a maximum there.", "The values leave out spin–orbit coupling."], "structure": {"cell": {"a": 7.287, "c": 20.135}, "sites": [["La", "9b", 0.0021, 0.3456, 0], ["La", "9b", 0.005, 0.6447, 0.1737], ["Ru", "3a", 0, 0, 0.5876], ["Ir", "3a", 0, 0, 0.418], ["Ir", "3a", 0, 0, 0.9239], ["Au", "3a", 0, 0, 0.0892]], "relaxed_in": "r²SCAN", "starting_structure": "a calculated one from the Alexandria database"}, "values": {"mean_charges_e": {"La": 1.21, "Ru": -1.82, "Ir": -1.97, "Au": -1.48}, "charges_of_unlike_sites_e": {"Ir1": -2.0, "Ir2": -1.94}, "mean_basin_volumes_Å3": {"La": 28.3, "Ru": 32.6, "Ir": 35.1, "Au": 36.3}}, "ground_state": {"method": "r²SCAN", "program": "our DFT code", "energy_above_hull_meV_per_atom": 67, "magnetic_order": "none"}, "run_times": {"this_property": ["Our DFT code, r²SCAN single point with Bader charges (10 atoms, 324 k-points): 21 s on 16 vCPUs (AMD EPYC)."]}}